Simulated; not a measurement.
{"formula": "Na5P3O10", "space_group": "C2/c", "property": "band gap under pressure", "method": {"name": "r²SCAN, from cells of slightly less and more volume with the shape and atoms relaxed, at 0 K", "program": "dft", "known_error": "In our tests of r²SCAN on nine mostly stiff crystals without moments, the gap's dE/d ln V was on average 1.0 eV from the measured one and its dE/dP 7 meV per GPa, though a soft crystal's error per GPa can be many times that."}, "notes": ["The remaining notes are on the crystal's structure and ground state.", "A real form can lie above another if it is made at high pressure or temperature. DFT can also misrank two forms, as r²SCAN puts rutile above anatase, and hcp Co above bcc.", "The gap in r²SCAN is typically 20 to 30% too narrow, by our tests."], "values": {"gap_slope_with_pressure_meV_per_GPa": 87.7, "gap_slope_with_log_volume_eV": -4.29, "least_direct_gap_slope_with_log_volume_eV": -4.35, "hydrostatic_bulk_modulus_GPa": 48.9}, "structure": {"cell": {"a": 9.645, "b": 5.332, "c": 18.49, "beta": 97.05}, "sites": [["Na", "4c", 0.25, 0.25, 0], ["Na", "8f", 0.0774, 0.2693, 0.5654], ["Na", "8f", 0.2148, 0.3228, 0.8254], ["P", "4e", 0, 0.1013, 0.25], ["P", "8f", 0.0801, 0.2268, 0.4008], ["O", "8f", 0.0496, 0.2895, 0.0638], ["O", "8f", 0.0417, 0.3028, 0.3137], ["O", "8f", 0.115, 0.0502, 0.9032], ["O", "8f", 0.1258, 0.0424, 0.7338], ["O", "8f", 0.2022, 0.3978, 0.4251]], "relaxed_in": "r²SCAN", "starting_structure": "a measured one from the Crystallography Open Database"}, "ground_state": {"method": "r²SCAN", "program": "dft", "energy_above_hull_meV_per_atom": 7, "band_gap_eV": 5.45, "magnetic_order": "none"}, "notes_on_the_results": {"notes": ["With 2% less and more volume (steps of 0.02 in ln V), and the shape and atoms relaxed, the pressure changes by +1.03 and −0.93 GPa, which is a bulk modulus of 48.9 GPa. Each 1% of volume changes a by 0.34%, b by 0.39% and c by 0.27%, and the angles too.", "The r²SCAN gap changes by +86 meV when squeezed and by −86 meV when stretched, so dE/d ln V is −4.29 eV and dE/dP is 87.7 meV per GPa.", "The least direct gap changes by +87 meV when squeezed and by −87 meV when stretched, so its dE/d ln V is −4.35 eV and its dE/dP is 88.9 meV per GPa.", "The remaining notes are on the crystal's structure and ground state.", "The crystal lies 7 meV per atom above another structure of this formula, a measured one (COD 2310553) in space group C2/c too but with its atoms arranged differently."]}, "run_times": {"this_property": ["r²SCAN relaxation in a fixed cell, 9 runs (36 atoms, 80 k-points): from 29 s (2 steps) to 64 s (6 steps) on 16 vCPUs, summing to 6.0 min.", "r²SCAN single point with band energies, 3 runs (36 atoms, 24 k-points, bands at 33 k-points): 13 to 25 s each on 16 vCPUs (Intel Xeon), summing to 61 s.", "Together these used 1.9 vCPU-hours."]}}